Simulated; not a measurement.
{"material": "amorphous La₀.₉Y₀.₁O₁.₅ on Si", "family": "amorphous insulators on silicon, germanium and other cubic channels", "design": {"channel": "Si", "host": "La", "guest": "Y", "share": 0.1, "nitrogen": 0}, "what": "one periodic stack of amorphous La₀.₉Y₀.₁O₁.₅ and Si(001), with two interfaces", "formula": "La36Y4O76Si88", "method": "A stack is periodic, with two abrupt interfaces on Si(001), and has no native oxide, interlayer, hydrogen or fixed charge. The insulator has just enough extra anions to take the electrons of the faces' cut bonds. The insulator was melted and quenched between the faces by the learned potential PET-MAD, with every mass set to 25 u, under restraints that keep the channel whole, its back bonds free of anions, the anions apart and the film unpolarised. Then r²SCAN relaxed it for up to about eight steps at one k-point, with the channel's inner planes held, and lined up the two sides by the potentials at their atoms. The insulator's edges are medians over 6 cells of the glass alone, which PET-MAD quenched and r²SCAN relaxed. They are from PBE0 with 1/ε∞ of exact exchange, in one snapshot of PET-MAD's zero-point and 300 K vibrations. The channel's edges are HSE06's at r²SCAN's lattice, with the valence edge raised as spin–orbit coupling raises r²SCAN's. The code is our DFT code, but for the channel's lattice and spin–orbit shift and the glass's ε∞, which are VASP's.", "check_against_measurements": {"summary": "This method failed its check, against internal photoemission from one group on 12 channels and photoemission from seven groups on silicon. Between channels, a change in the insulator's conduction edge over the channel's valence edge was 0.68 eV off (root mean square), where 0.5 was allowed and predicting no change gives 0.70. A change of insulator was 0.69 eV off for electrons, against 0.64, and 0.87 for holes, against 0.92. Without silica, both were about twice as far off as predicting no change. Against internal photoemission, the conduction edges of insulators other than silica lay 0.5 eV too low on silicon, on average, and 0.5 eV too high on germanium. Barriers for holes were 0.7 eV too high on average, and Al₂O₃'s and HfO₂'s on silicon 0.9 to 2.3 eV too high. Nine of the alloy channels weren't compared, SiGe among them. The channel's gap, which the barrier for electrons subtracts, is unchecked, as are the density, the permittivity and the bonds.", "properties": {}}, "caveats": ["The potential feels no long-range field, and it sets where the ions near the interface end up, and so the interface's dipole. Melting eight pairs again in r²SCAN moved their mean barriers by up to 0.7 eV, and the standard errors leave that out.", "A stack has a gap if r²SCAN gives it over 0.3 eV at its one k-point. The others are averaged in, and the mean is unsound if they are the majority.", "By our own rule, a cell is partly crystallised if its cations' strongest Bragg peak is over half a perfect crystal's. Glassy ones have 0.15 to 0.4 of it, and some lie between.", "The hybrid's gaps of these glasses can miss those of real films by about 2 eV either way. Silica's is 9.9 eV against a measured 8.9 (Afanas'ev and Stesmans, 2000)."], "against_photoemission": "This very pair wasn't compared. In the check's AlLaO₃ on Si, the insulator's conduction edge over the channel's valence edge is within 0.1 eV of one group's measured value, and the barrier for holes is 0.36 eV above what follows from that group's gap of the insulator. In the check's LaLuO₃ on Si, the insulator's conduction edge over the channel's valence edge is 0.12 eV below one group's measured value, and the barrier for holes is 0.21 eV above what follows from that group's gap of the insulator. In the check's LaScO₃ on Si, the insulator's conduction edge over the channel's valence edge is 0.18 eV below one group's measured value, and the barrier for holes is within 0.1 eV of what follows from that group's gap of the insulator. This design may miss by another amount.", "this_stack": {"electron_barrier_ev": 1.821, "hole_barrier_ev": 2.187, "r2scan_gap_at_one_k_point_ev": 1.214}, "mean_of_all_stacks": {"electron_barrier_ev": 1.747, "hole_barrier_ev": 2.261, "percent_with_a_gap": 100.0}, "partly_crystallised": false, "strongest_bragg_peak_of_the_cations": 0.313, "mean_atom_of_the_channel_faces": {"bonds_to_insulator_anions": 2.0, "bonds_to_insulator_cations": 0.0, "bonds_along_the_face": 0.0, "share_with_under_four_bonds": 0.0}, "largest_force_left_ev_angstrom": 0.065, "quench_ps": 13.8, "structure_from_learned_potential": {"lattice_angstrom": [[10.88, 0.0, 0.0], [0.0, 10.88, 0.0], [0.0, 0.0, 32.24]], "sites_fractional": [["Si", 0.9702, 0.9828, 0.4219], ["Si", 0.2655, 0.2785, 0.4177], ["Si", 0.0154, 0.5353, 0.4232], ["Si", 0.2353, 0.728, 0.4248], ["Si", 0.5283, 0.0309, 0.4234], ["Si", 0.7357, 0.236, 0.4214], ["Si", 0.4722, 0.4825, 0.4212], ["Si", 0.7699, 0.772, 0.4209], ["Si", 0.1169, 0.3843, 0.3802], ["Si", 0.3781, 0.1294, 0.3798], ["Si", 0.1244, 0.8751, 0.3823], ["Si", 0.3728, 0.6279, 0.3796], ["Si", 0.6239, 0.3784, 0.3809], ["Si", 0.8723, 0.1262, 0.3788], ["Si", 0.6248, 0.8805, 0.3811], ["Si", 0.8765, 0.6326, 0.3787], ["Si", 0.0001, 0.2515, 0.338], ["Si", 0.2503, 0.0004, 0.3391], ["Si", 0.0032, 0.7536, 0.337], ["Si", 0.2486, 0.502, 0.3373], ["Si", 0.5026, 0.253, 0.3371], ["Si", 0.7492, 0.0002, 0.3369], ["Si", 0.501, 0.7526, 0.3386], ["Si", 0.7506, 0.5018, 0.3384], ["Si", 0.125, 0.125, 0.2953], ["Si", 0.375, 0.375, 0.2953], ["Si", 0.125, 0.625, 0.2953], ["Si", 0.375, 0.875, 0.2953], ["Si", 0.625, 0.125, 0.2953], ["Si", 0.875, 0.375, 0.2953], ["Si", 0.625, 0.625, 0.2953], ["Si", 0.875, 0.875, 0.2953], ["Si", 0.0, 0.0, 0.2531], ["Si", 0.25, 0.25, 0.2531], ["Si", 0.0, 0.5, 0.2531], ["Si", 0.25, 0.75, 0.2531], ["Si", 0.5, 0.0, 0.2531], ["Si", 0.75, 0.25, 0.2531], ["Si", 0.5, 0.5, 0.2531], ["Si", 0.75, 0.75, 0.2531], ["Si", 0.125, 0.375, 0.2109], ["Si", 0.375, 0.125, 0.2109], ["Si", 0.125, 0.875, 0.2109], ["Si", 0.375, 0.625, 0.2109], ["Si", 0.625, 0.375, 0.2109], ["Si", 0.875, 0.125, 0.2109], ["Si", 0.625, 0.875, 0.2109], ["Si", 0.875, 0.625, 0.2109], ["Si", 0.0, 0.25, 0.1687], ["Si", 0.25, 0.0, 0.1687], ["Si", 0.0, 0.75, 0.1687], ["Si", 0.25, 0.5, 0.1687], ["Si", 0.5, 0.25, 0.1687], ["Si", 0.75, 0.0, 0.1687], ["Si", 0.5, 0.75, 0.1687], ["Si", 0.75, 0.5, 0.1687], ["Si", 0.125, 0.125, 0.1265], ["Si", 0.375, 0.375, 0.1265], ["Si", 0.125, 0.625, 0.1265], ["Si", 0.375, 0.875, 0.1265], ["Si", 0.625, 0.125, 0.1265], ["Si", 0.875, 0.375, 0.1265], ["Si", 0.625, 0.625, 0.1265], ["Si", 0.875, 0.875, 0.1265], ["Si", 0.0007, 0.9988, 0.082], ["Si", 0.2543, 0.2458, 0.0828], ["Si", 0.0061, 0.4948, 0.0849], ["Si", 0.2441, 0.7555, 0.0849], ["Si", 0.5051, 0.9952, 0.0847], ["Si", 0.7474, 0.2526, 0.0838], ["Si", 0.502, 0.4974, 0.0834], ["Si", 0.7508, 0.7498, 0.0833], ["Si", 0.1385, 0.3791, 0.0405], ["Si", 0.3787, 0.112, 0.0417], ["Si", 0.1228, 0.8721, 0.0369], ["Si", 0.3742, 0.6317, 0.0461], ["Si", 0.6237, 0.3722, 0.0377], ["Si", 0.8747, 0.1307, 0.042], ["Si", 0.6329, 0.8795, 0.0397], ["Si", 0.8755, 0.6159, 0.0441], ["Si", 0.9891, 0.274, 0.0028], ["Si", 0.2804, 0.9716, 0.9959], ["Si", 0.0103, 0.7136, 0.9996], ["Si", 0.2442, 0.5309, 0.9994], ["Si", 0.5123, 0.2156, 0.9975], ["Si", 0.7373, 0.0274, 0.9967], ["Si", 0.4866, 0.7633, 0.0036], ["Si", 0.7783, 0.4827, 0.9968], ["La", 0.556, 0.7963, 0.5099], ["O", 0.8538, 0.0092, 0.6072], ["O", 0.0005, 0.6145, 0.8411], ["O", 0.2627, 0.633, 0.5706], ["La", 0.5207, 0.8196, 0.8159], ["La", 0.3201, 0.4933, 0.7309], ["O", 0.5119, 0.0412, 0.7987], ["O", 0.3191, 0.5116, 0.9565], ["La", 0.1187, 0.7541, 0.7222], ["O", 0.3661, 0.38, 0.4341], ["O", 0.0676, 0.1702, 0.7868], ["O", 0.2685, 0.3577, 0.7825], ["O", 0.5198, 0.5814, 0.6354], ["O", 0.6206, 0.1728, 0.603], ["La", 0.0366, 0.9303, 0.927], ["O", 0.9977, 0.8453, 0.7846], ["O", 0.6003, 0.6065, 0.539], ["O", 0.4615, 0.9042, 0.5675], ["O", 0.3591, 0.6915, 0.837], ["La", 0.6246, 0.0338, 0.7366], ["O", 0.2474, 0.0354, 0.5308], ["O", 0.1828, 0.4234, 0.8768], ["O", 0.3107, 0.1026, 0.6214], ["O", 0.8097, 0.4926, 0.7957], ["La", 0.709, 0.4845, 0.8609], ["O", 0.3491, 0.2193, 0.8564], ["O", 0.2697, 0.9298, 0.755], ["La", 0.7285, 0.5006, 0.4889], ["O", 0.4713, 0.9846, 0.4671], ["La", 0.0163, 0.2896, 0.4922], ["La", 0.992, 0.1509, 0.7182], ["O", 0.4364, 0.2704, 0.9585], ["O", 0.712, 0.8867, 0.5418], ["O", 0.0288, 0.8149, 0.5615], ["O", 0.2228, 0.1661, 0.707], ["O", 0.059, 0.0973, 0.8814], ["La", 0.3062, 0.9609, 0.6845], ["O", 0.0351, 0.2154, 0.9593], ["O", 0.8699, 0.8774, 0.437], ["O", 0.1589, 0.5975, 0.773], ["O", 0.534, 0.8725, 0.8857], ["O", 0.0439, 0.9455, 0.6889], ["La", 0.0304, 0.4216, 0.7993], ["La", 0.843, 0.237, 0.6034], ["La", 0.5764, 0.7052, 0.6958], ["O", 0.9047, 0.3977, 0.8813], ["O", 0.6556, 0.8127, 0.7575], ["La", 0.4222, 0.135, 0.5626], ["O", 0.8123, 0.1069, 0.7561], ["O", 0.5816, 0.2293, 0.7081], ["O", 0.7173, 0.7089, 0.4624], ["O", 0.945, 0.6097, 0.6169], ["O", 0.798, 0.2955, 0.4619], ["O", 0.632, 0.134, 0.4355], ["La", 0.9465, 0.8265, 0.6391], ["O", 0.7581, 0.4142, 0.6444], ["La", 0.3665, 0.4416, 0.8406], ["La", 0.7179, 0.5882, 0.6004], ["La", 0.3563, 0.4858, 0.5278], ["O", 0.0152, 0.2859, 0.6478], ["La", 0.6867, 0.3628, 0.755], ["O", 0.1212, 0.6146, 0.9852], ["O", 0.1302, 0.6255, 0.4364], ["O", 0.5254, 0.9279, 0.6788], ["O", 0.7305, 0.7741, 0.6397], ["O", 0.7315, 0.5344, 0.9525], ["O", 0.6277, 0.1257, 0.9814], ["O", 0.2137, 0.8044, 0.6402], ["O", 0.8843, 0.3764, 0.985], ["La", 0.8391, 0.2286, 0.9164], ["La", 0.7292, 0.8045, 0.9095], ["O", 0.4984, 0.5402, 0.8898], ["La", 0.8363, 0.7067, 0.7842], ["La", 0.2474, 0.0044, 0.4648], ["La", 0.1509, 0.7554, 0.8259], ["O", 0.6977, 0.7068, 0.8444], ["O", 0.1644, 0.7607, 0.8993], ["La", 0.9019, 0.9668, 0.5336], ["O", 0.5358, 0.6894, 0.9631], ["O", 0.6458, 0.3224, 0.9076], ["La", 0.5466, 0.3464, 0.649], ["O", 0.0199, 0.0382, 0.4657], ["O", 0.2088, 0.22, 0.4597], ["Y", 0.2152, 0.26, 0.6487], ["O", 0.5768, 0.351, 0.8195], ["O", 0.8046, 0.9867, 0.9538], ["O", 0.2877, 0.7836, 0.468], ["O", 0.8425, 0.4692, 0.5478], ["La", 0.9243, 0.0369, 0.8224], ["O", 0.1514, 0.5523, 0.681], ["O", 0.3622, 0.6973, 0.7016], ["La", 0.6373, 0.9499, 0.6125], ["La", 0.559, 0.161, 0.8597], ["Y", 0.3094, 0.6109, 0.6398], ["La", 0.039, 0.5538, 0.9067], ["La", 0.2444, 0.8556, 0.5729], ["O", 0.3426, 0.4052, 0.6623], ["La", 0.0314, 0.5849, 0.5529], ["O", 0.5121, 0.5299, 0.4665], ["O", 0.9425, 0.742, 0.9556], ["O", 0.9527, 0.5003, 0.4671], ["Y", 0.9593, 0.4892, 0.6772], ["O", 0.8983, 0.8793, 0.8759], ["O", 0.5498, 0.5064, 0.7295], ["La", 0.214, 0.2217, 0.9121], ["O", 0.9231, 0.6714, 0.7107], ["O", 0.1493, 0.4216, 0.5276], ["O", 0.7678, 0.1303, 0.8586], ["O", 0.38, 0.8594, 0.9834], ["La", 0.3786, 0.7262, 0.9104], ["O", 0.2354, 0.0251, 0.9516], ["O", 0.9308, 0.1777, 0.5424], ["La", 0.2763, 0.1377, 0.7831], ["O", 0.4132, 0.3413, 0.5703], ["O", 0.9441, 0.3681, 0.7336], ["Y", 0.5301, 0.4572, 0.948]]}, "structure_after_r2scan": {"lattice_angstrom": [[10.88, 0.0, 0.0], [0.0, 10.88, 0.0], [0.0, 0.0, 32.24]], "sites_fractional": [["Si", 0.9684, 0.9833, 0.4216], ["Si", 0.2649, 0.2776, 0.4178], ["Si", 0.0156, 0.5354, 0.4231], ["Si", 0.2349, 0.7277, 0.4247], ["Si", 0.5264, 0.0307, 0.4231], ["Si", 0.7337, 0.2349, 0.4211], ["Si", 0.4692, 0.4831, 0.4209], ["Si", 0.7694, 0.7727, 0.421], ["Si", 0.1172, 0.3843, 0.3803], ["Si", 0.3774, 0.1297, 0.3794], ["Si", 0.1233, 0.8751, 0.3822], ["Si", 0.3707, 0.6273, 0.3792], ["Si", 0.6234, 0.3797, 0.3812], ["Si", 0.8709, 0.1261, 0.3786], ["Si", 0.6237, 0.8803, 0.3812], ["Si", 0.8762, 0.6332, 0.3788], ["Si", 0.0, 0.2512, 0.3379], ["Si", 0.25, 0.0001, 0.3387], ["Si", 0.0029, 0.7532, 0.3368], ["Si", 0.2479, 0.5013, 0.3369], ["Si", 0.5028, 0.2534, 0.3371], ["Si", 0.7484, 0.9994, 0.3367], ["Si", 0.5004, 0.752, 0.3384], ["Si", 0.7507, 0.5018, 0.3383], ["Si", 0.125, 0.125, 0.2953], ["Si", 0.375, 0.375, 0.2953], ["Si", 0.125, 0.625, 0.2953], ["Si", 0.375, 0.875, 0.2953], ["Si", 0.625, 0.125, 0.2953], ["Si", 0.875, 0.375, 0.2953], ["Si", 0.625, 0.625, 0.2953], ["Si", 0.875, 0.875, 0.2953], ["Si", 0.0, 0.0, 0.2531], ["Si", 0.25, 0.25, 0.2531], ["Si", 0.0, 0.5, 0.2531], ["Si", 0.25, 0.75, 0.2531], ["Si", 0.5, 0.0, 0.2531], ["Si", 0.75, 0.25, 0.2531], ["Si", 0.5, 0.5, 0.2531], ["Si", 0.75, 0.75, 0.2531], ["Si", 0.125, 0.375, 0.2109], ["Si", 0.375, 0.125, 0.2109], ["Si", 0.125, 0.875, 0.2109], ["Si", 0.375, 0.625, 0.2109], ["Si", 0.625, 0.375, 0.2109], ["Si", 0.875, 0.125, 0.2109], ["Si", 0.625, 0.875, 0.2109], ["Si", 0.875, 0.625, 0.2109], ["Si", 0.0, 0.25, 0.1687], ["Si", 0.25, 0.0, 0.1687], ["Si", 0.0, 0.75, 0.1687], ["Si", 0.25, 0.5, 0.1687], ["Si", 0.5, 0.25, 0.1687], ["Si", 0.75, 0.0, 0.1687], ["Si", 0.5, 0.75, 0.1687], ["Si", 0.75, 0.5, 0.1687], ["Si", 0.125, 0.125, 0.1265], ["Si", 0.375, 0.375, 0.1265], ["Si", 0.125, 0.625, 0.1265], ["Si", 0.375, 0.875, 0.1265], ["Si", 0.625, 0.125, 0.1265], ["Si", 0.875, 0.375, 0.1265], ["Si", 0.625, 0.625, 0.1265], ["Si", 0.875, 0.875, 0.1265], ["Si", 0.0022, 0.9968, 0.0827], ["Si", 0.2545, 0.2446, 0.0836], ["Si", 0.0051, 0.4949, 0.0852], ["Si", 0.2477, 0.7525, 0.0848], ["Si", 0.5054, 0.9938, 0.085], ["Si", 0.7489, 0.2499, 0.0846], ["Si", 0.502, 0.4971, 0.0836], ["Si", 0.7513, 0.7484, 0.0837], ["Si", 0.1379, 0.3771, 0.042], ["Si", 0.3746, 0.1083, 0.0428], ["Si", 0.121, 0.8664, 0.0382], ["Si", 0.3797, 0.6322, 0.0449], ["Si", 0.6193, 0.3649, 0.0399], ["Si", 0.8774, 0.1285, 0.0429], ["Si", 0.6329, 0.8764, 0.0403], ["Si", 0.8716, 0.6126, 0.0443], ["Si", 0.9877, 0.2747, 0.0037], ["Si", 0.2734, 0.969, 0.9974], ["Si", 0.0119, 0.7056, 0.0007], ["Si", 0.2465, 0.5256, 0.0014], ["Si", 0.5118, 0.2068, 0.9991], ["Si", 0.7409, 0.0223, 0.9988], ["Si", 0.4879, 0.7677, 0.0007], ["Si", 0.769, 0.4742, 0.9996], ["La", 0.5452, 0.7887, 0.5074], ["O", 0.8432, 0.0052, 0.6059], ["O", 0.9911, 0.601, 0.8426], ["O", 0.2553, 0.6331, 0.571], ["La", 0.4667, 0.8338, 0.8025], ["La", 0.31, 0.4932, 0.7302], ["O", 0.4994, 0.0546, 0.7895], ["O", 0.3222, 0.4987, 0.9596], ["La", 0.0909, 0.7456, 0.7217], ["O", 0.3679, 0.3767, 0.434], ["O", 0.0617, 0.1647, 0.786], ["O", 0.2579, 0.3557, 0.7807], ["O", 0.5073, 0.5749, 0.6333], ["O", 0.6129, 0.1685, 0.6007], ["La", 0.0333, 0.9152, 0.9258], ["O", 0.984, 0.8417, 0.7829], ["O", 0.5901, 0.5978, 0.5383], ["O", 0.4537, 0.8964, 0.5645], ["O", 0.3457, 0.6765, 0.8333], ["La", 0.6279, 0.0312, 0.7323], ["O", 0.242, 0.0359, 0.53], ["O", 0.179, 0.4156, 0.88], ["O", 0.3023, 0.078, 0.6201], ["O", 0.7997, 0.4929, 0.7956], ["La", 0.701, 0.4822, 0.8609], ["O", 0.3388, 0.2087, 0.8541], ["O", 0.28, 0.9103, 0.7647], ["La", 0.7238, 0.4976, 0.4872], ["O", 0.4698, 0.9831, 0.4667], ["La", 0.014, 0.2872, 0.4926], ["La", 0.9855, 0.1447, 0.7179], ["O", 0.4367, 0.2568, 0.9595], ["O", 0.705, 0.8785, 0.5403], ["O", 0.0218, 0.8176, 0.56], ["O", 0.2182, 0.1452, 0.7058], ["O", 0.0397, 0.0967, 0.883], ["La", 0.3057, 0.94, 0.6861], ["O", 0.0325, 0.2247, 0.9591], ["O", 0.8687, 0.8783, 0.4378], ["O", 0.1407, 0.5917, 0.7723], ["O", 0.4996, 0.8916, 0.8726], ["O", 0.0197, 0.9377, 0.69], ["La", 0.0193, 0.4197, 0.797], ["La", 0.8345, 0.2302, 0.6033], ["La", 0.5741, 0.6961, 0.693], ["O", 0.8938, 0.3828, 0.8813], ["O", 0.636, 0.8089, 0.7561], ["La", 0.4172, 0.1321, 0.5622], ["O", 0.8058, 0.1088, 0.7597], ["O", 0.5943, 0.2227, 0.7039], ["O", 0.7164, 0.7076, 0.4622], ["O", 0.9408, 0.6067, 0.6149], ["O", 0.7951, 0.2927, 0.4621], ["O", 0.63, 0.1334, 0.4357], ["La", 0.9373, 0.825, 0.6359], ["O", 0.7537, 0.412, 0.6422], ["La", 0.357, 0.4366, 0.8396], ["La", 0.7125, 0.584, 0.5979], ["La", 0.3524, 0.4844, 0.531], ["O", 0.0119, 0.2735, 0.6489], ["La", 0.6872, 0.3588, 0.7527], ["O", 0.1234, 0.6074, 0.9875], ["O", 0.1279, 0.6279, 0.4373], ["O", 0.5185, 0.9203, 0.6767], ["O", 0.7229, 0.769, 0.638], ["O", 0.7151, 0.5154, 0.9555], ["O", 0.6304, 0.1203, 0.9839], ["O", 0.2034, 0.8008, 0.6413], ["O", 0.8793, 0.3736, 0.9879], ["La", 0.8311, 0.2148, 0.9169], ["La", 0.7093, 0.853, 0.8958], ["O", 0.488, 0.5287, 0.8892], ["La", 0.8148, 0.7068, 0.7863], ["La", 0.2451, 0.0034, 0.4645], ["La", 0.1333, 0.7473, 0.8264], ["O", 0.6884, 0.7048, 0.8458], ["O", 0.167, 0.7543, 0.8991], ["La", 0.8922, 0.9651, 0.5312], ["O", 0.539, 0.7089, 0.9581], ["O", 0.6393, 0.3061, 0.9046], ["La", 0.5367, 0.3497, 0.6494], ["O", 0.0173, 0.0409, 0.4652], ["O", 0.2074, 0.2202, 0.4597], ["Y", 0.2114, 0.2414, 0.6471], ["O", 0.5726, 0.3481, 0.8175], ["O", 0.8099, 0.9829, 0.9561], ["O", 0.2919, 0.7819, 0.4674], ["O", 0.8363, 0.4709, 0.5455], ["La", 0.9213, 0.0325, 0.8221], ["O", 0.1389, 0.5532, 0.6812], ["O", 0.3587, 0.6979, 0.701], ["La", 0.6281, 0.9432, 0.6093], ["La", 0.5491, 0.1547, 0.8549], ["Y", 0.2965, 0.6073, 0.6398], ["La", 0.0284, 0.541, 0.9075], ["La", 0.2382, 0.8614, 0.5742], ["O", 0.3266, 0.3951, 0.6643], ["La", 0.0261, 0.5874, 0.5504], ["O", 0.5062, 0.534, 0.4661], ["O", 0.9475, 0.7315, 0.9564], ["O", 0.9509, 0.4973, 0.4663], ["Y", 0.9479, 0.4822, 0.6753], ["O", 0.9117, 0.8645, 0.8705], ["O", 0.5435, 0.4928, 0.7228], ["La", 0.2039, 0.2132, 0.9107], ["O", 0.9025, 0.6565, 0.7109], ["O", 0.1449, 0.4234, 0.5278], ["O", 0.745, 0.0678, 0.8681], ["O", 0.3768, 0.863, 0.9843], ["La", 0.3818, 0.7244, 0.9046], ["O", 0.222, 0.0224, 0.954], ["O", 0.9243, 0.1756, 0.5422], ["La", 0.2729, 0.1363, 0.7814], ["O", 0.3917, 0.3339, 0.5755], ["O", 0.9269, 0.362, 0.7322], ["Y", 0.5229, 0.4408, 0.9459]]}, "definitions": "The barrier for holes is the channel's valence edge less the insulator's, and that for electrons is the insulator's conduction edge less the channel's. By our own rule, the glass's valence edge passes over one filled level for every 20 anions, which in oxides usually puts it 0.2 to 0.7 eV under the highest, and with nitrogen can put it further. Its conduction edge passes over up to as many empty levels that are spread over fewer than ten atoms.", "run_times": ["r²SCAN and HSE06 on the channel's crystal in our DFT code (8 atoms): 26 s on 16 vCPUs (Intel Xeon).", "melt, quench and vibrations of the glass with PET-MAD, 6 runs (95 atoms): 1,788 to 1,852 s each on 4 vCPUs (AMD EPYC).", "r²SCAN relaxation of the glass in our DFT code, 6 runs (95 atoms): 297 to 774 s each on 16 vCPUs (AMD EPYC, Intel Xeon).", "levels of the glass in our DFT code, once with HSE06 and twice with dielectric-dependent PBE0, 6 runs (95 atoms): 332 to 578 s each on 16 vCPUs (AMD EPYC, Intel Xeon).", "melt and quench of the insulator on the channel with PET-MAD, 10 runs (204 atoms): 980 to 2,037 s each on 16 vCPUs (AMD EPYC).", "r²SCAN relaxation of the stack in our DFT code, 10 runs (204 atoms): 153 to 421 s each on 16 vCPUs (AMD EPYC, Intel Xeon)."]}